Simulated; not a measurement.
{"formula": "MgBeSe2", "space_group": "I-42d", "property": "band gap under pressure", "method": {"name": "r²SCAN, from cells of slightly less and more volume with the shape and atoms relaxed, at 0 K", "program": "dft", "known_error": "In our tests of r²SCAN on nine mostly stiff crystals without moments, the gap's dE/d ln V was on average 1.0 eV from the measured one and its dE/dP 7 meV per GPa, though a soft crystal's error per GPa can be many times that."}, "notes": ["The remaining notes are on the crystal's structure and ground state.", "The gap in r²SCAN is typically 20 to 30% too narrow, by our tests."], "values": {"gap_slope_with_pressure_meV_per_GPa": -41.7, "gap_slope_with_log_volume_eV": 2.59, "least_direct_gap_slope_with_log_volume_eV": 2.59, "hydrostatic_bulk_modulus_GPa": 62.3}, "structure": {"cell": {"a": 5.644, "c": 10.715}, "sites": [["Mg", "4a", 0, 0, 0], ["Be", "4b", 0, 0, 0.5], ["Se", "8d", 0.2962, 0.25, 0.125]], "relaxed_in": "r²SCAN", "starting_structure": "a calculated one from the Alexandria database"}, "ground_state": {"method": "r²SCAN", "program": "dft", "energy_above_hull_meV_per_atom": 44, "band_gap_eV": 3.26, "magnetic_order": "none"}, "notes_on_the_results": {"notes": ["With 2% less and more volume (steps of 0.02 in ln V), and the shape and atoms relaxed, the pressure changes by +1.29 and −1.20 GPa, which is a bulk modulus of 62.3 GPa. Each 1% of volume changes a by 0.27% and c by 0.45%.", "The r²SCAN gap changes by −53 meV when squeezed and by +51 meV when stretched, so dE/d ln V is 2.59 eV and dE/dP is −41.7 meV per GPa.", "The gap stays direct, so the least direct gap has nearly the same slope."]}, "run_times": {"this_property": ["r²SCAN relaxation in a fixed cell, 7 runs (8 atoms, 245 k-points): from 11 s to 22 s (both of those: 1 step) on 4 vCPUs, summing to 1.8 min.", "r²SCAN single point with band energies, 3 runs (8 atoms, 75 k-points, bands at 37 k-points): 8 to 10 s each on 4 vCPUs (AMD EPYC), summing to 28 s.", "Together these used 9.2 vCPU-minutes."]}}